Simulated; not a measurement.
{"formula": "K5VO4F2", "space_group": "Amm2", "property": "refractive index and optical absorption", "method": {"name": "r²SCAN by independent particles, moved to HSE06's gap, without excitons, local fields, phonons or spin–orbit coupling", "program": "dft", "known_error": "In our tests on 54 crystals with direct gaps over 1.2 eV, it missed the refractive index measured below the gap by 3% on average, while Abbe numbers were about a quarter too high, and absorption near the edge was often only half the measured."}, "notes": ["The onsets share the error of HSE06's gap. In our tests on 35 oxides of early transition metals to which it gave over 4 eV, HSE06's gap was always wider than the measured one, mostly an edge of absorption, by 1.0 eV on average.", "The remaining notes are on the crystal's structure and ground state.", "In a chromate or an alkali metal's vanadate, the gap in r²SCAN can be too wide, as four were by 15 to 23% in our tests."], "values": {"refractive_index_at_long_wavelengths": 1.6, "electronic_permittivity": 2.56, "refractive_index_at_589_nm": 1.62, "refractive_index_at_589_nm_by_polarisation": {"along a": 1.62, "along b": 1.62, "along c": 1.63}, "birefringence_at_long_wavelengths": 0.006, "birefringence_at_589_nm": 0.007, "abbe_number": 35, "onset_of_direct_absorption_at_1_per_μm_eV": 5.59, "onset_above_band_gap_eV": 0.01, "onset_of_direct_absorption_at_10_per_μm_eV": 5.63, "direct_absorption_at_589_nm_per_μm": 0, "efficiency_of_an_ideal_solar_cell_0.5_μm_thick_by_direct_absorption_percent": 0.0}, "structure": {"cell": {"a": 7.63, "b": 9.573, "c": 6.181}, "sites": [["K", "2a", 0, 0, 0], ["K", "8f", 0.2623, 0.1866, 0.4843], ["V", "2b", 0.5, 0, 0.9856], ["O", "4c", 0.3167, 0, 0.1476], ["O", "4e", 0.5, 0.1444, 0.8205], ["F", "4d", 0, 0.2163, 0.7451]], "relaxed_in": "r²SCAN", "starting_structure": "a calculated one from the Alexandria database"}, "ground_state": {"method": "r²SCAN", "program": "dft", "energy_above_hull_meV_per_atom": 33, "magnetic_order": "none"}, "notes_on_the_results": {"notes": ["Every transition is moved up by 1.03 eV, which makes the least direct gap 5.59 eV, as in HSE06. That is also its band gap, to within 0.02 eV.", "The transition across r²SCAN's least direct gap, at Γ, is weak: its Kane energy 2|p|²/m is 0.19 eV, as a mean over polarisations (0.57 along a, 0.00 along b and 0.00 along c). The first transition at that point whose mean Kane energy is 1 eV or more lies 0.22 eV higher. But absorption is strong just above that gap, so the transition across the least direct gap doesn't describe the edge.", "The polarisations' onsets lie close together: their spread, from where one reaches 1 per μm to where all do, is 0.06 eV.", "Up to 13 eV, the mean ε₂, smoothed by 0.1 eV, has 5 peaks, of which the lowest in energy and the most prominent are 4.2 at 5.8 eV, 2.1 at 6.9 eV, 3.8 at 8.1 eV and 1.6 at 12.2 eV."]}, "run_times": {"this_property": ["HSE06 single point with band energies (12 atoms, 24 k-points, bands at 2 k-points): 18 s on 16 vCPUs (AMD EPYC).", "r²SCAN single point with independent-particle optics (12 atoms, 96 k-points, 48-point k-mesh for the optics, 98 bands, k·p interpolation between the k-points): 64 s on 4 vCPUs (Intel Xeon).", "r²SCAN single point with independent-particle optics (12 atoms, 96 k-points, 1 k-point for the optics, 32 empty bands): 31 s on 4 vCPUs (Intel Xeon).", "Together these used 11 vCPU-minutes."]}}